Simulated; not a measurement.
{"formula": "Ag6Ge2O7", "space_group": "P2_1", "property": "refractive index and optical absorption", "method": {"name": "r²SCAN by independent particles, moved to HSE06's gap, without excitons, local fields, phonons or spin–orbit coupling", "program": "dft", "known_error": "In our tests on 54 crystals with direct gaps over 1.2 eV, it missed the refractive index measured below the gap by 3% on average, while Abbe numbers were about a quarter too high, and absorption near the edge was often only half the measured."}, "notes": ["The onsets share the error of HSE06's gap. In our tests on 80 compounds of Cu or Ag, HSE06 missed the measured gap by 0.35 eV on average, and was usually too narrow.", "The remaining notes are on the crystal's structure and ground state.", "r²SCAN puts Cu's and Ag's filled d levels too high, so such a compound's gap is typically 0.8 to 1.5 eV too narrow, and can close."], "caution": "Some of these results are doubtful; see the notes after them.", "values": {"refractive_index_at_long_wavelengths": 2.25, "electronic_permittivity": 5.07, "refractive_index_at_589_nm": 2.47, "refractive_index_at_589_nm_by_polarisation": {"at 21° from c": 2.41, "along b": 2.45, "at 21° from a": 2.55}, "birefringence_at_long_wavelengths": 0.058, "birefringence_at_589_nm": 0.146, "abbe_number": null, "onset_of_direct_absorption_at_1_per_μm_eV": 1.77, "onset_above_band_gap_eV": 0.62, "onset_of_direct_absorption_at_10_per_μm_eV": 2.83, "direct_absorption_at_589_nm_per_μm": 2.6, "efficiency_of_an_ideal_solar_cell_0.5_μm_thick_by_direct_absorption_percent": 17.9}, "structure": {"cell": {"a": 5.397, "b": 10.104, "c": 15.996, "beta": 89.58}, "sites": [["Ag", "2a", 0.1785, 0, 0.4241], ["Ag", "2a", 0.2716, 0.8096, 0.5844], ["Ag", "2a", 0.2798, 0.5068, 0.178], ["Ag", "2a", 0.2787, 0.0493, 0.2055], ["Ag", "2a", 0.2582, 0.3035, 0.8479], ["Ag", "2a", 0.2795, 0.0194, 0.9234], ["Ag", "2a", 0.2974, 0.8484, 0.0734], ["Ag", "2a", 0.2802, 0.0207, 0.6958], ["Ag", "2a", 0.3023, 0.2921, 0.0511], ["Ag", "2a", 0.2981, 0.3018, 0.3123], ["Ag", "2a", 0.2982, 0.2495, 0.5143], ["Ag", "2a", 0.3089, 0.5159, 0.6735], ["Ge", "2a", 0.2234, 0.7596, 0.8045], ["Ge", "2a", 0.2294, 0.5756, 0.9702], ["Ge", "2a", 0.2446, 0.5551, 0.4351], ["Ge", "2a", 0.289, 0.772, 0.2957], ["O", "2a", 0.0825, 0.8715, 0.2412], ["O", "2a", 0.0907, 0.677, 0.8917], ["O", "2a", 0.107, 0.6891, 0.7137], ["O", "2a", 0.1165, 0.6455, 0.3494], ["O", "2a", 0.1221, 0.6177, 0.528], ["O", "2a", 0.1118, 0.4155, 0.9554], ["O", "2a", 0.1348, 0.6399, 0.0662], ["O", "2a", 0.1286, 0.9262, 0.8119], ["O", "2a", 0.1431, 0.3902, 0.4236], ["O", "2a", 0.4308, 0.0596, 0.5683], ["O", "2a", 0.447, 0.8631, 0.3742], ["O", "2a", 0.4455, 0.0708, 0.0427], ["O", "2a", 0.4497, 0.2494, 0.1895], ["O", "2a", 0.5008, 0.6879, 0.2311]], "relaxed_in": "r²SCAN", "starting_structure": "a calculated one from the Materials Project"}, "ground_state": {"method": "r²SCAN", "program": "dft", "energy_above_hull_meV_per_atom": 17, "magnetic_order": "none"}, "notes_on_the_results": {"notes": ["Every transition is moved up by 0.89 eV, which makes the least direct gap 1.31 eV, as in HSE06. The band gap in HSE06 is 1.15 eV, and without phonons nothing is absorbed between the two.", "The transition across r²SCAN's least direct gap, at Γ, is forbidden or nearly so: its Kane energy 2|p|²/m is under 0.01 eV. No transition at that point up to 3.0 eV higher has a mean Kane energy of 1 eV.", "Direct absorption that is under 1 per μm, but can still matter in a thick piece, begins at the least direct gap of 1.31 eV.", "Some polarisation reaches 1 per μm at 1.69 eV, and at 1.83 eV all of them do, a spread of 0.14 eV. The first polarisation lies at 27° from c and the last at 39° from a, 78° apart.", "Up to 8 eV, the mean ε₂, smoothed by 0.1 eV, has a peak of 3.7 at 6.2 eV.", "Light of 589 nm lies above the direct gap, so the index there is the real part of a complex one, which we haven't tested and which can change fast with the wavelength. The mean index rises by 0.0846 from 656 to 486 nm, for an Abbe number of 17.4, which doesn't count, since the crystal absorbs at or near those wavelengths.", "Sunlight (AM1.5G) offers 42.3 mA/cm² above the band gap of 1.15 eV, of which a film 500 nm thick on a mirror, with no reflection at its front, absorbs 23.0 by direct transitions. With only the radiative loss of a perfect absorber with that gap, a film's efficiency would be 17.9%. That is as uncertain as the absorption near the edge.", "The shift exceeds the gap that it corrects, so the strength of the absorption near the edge is uncertain."]}, "run_times": {"this_property": ["HSE06 single point with band energies (60 atoms, 6 k-points, bands at 6 k-points): 53 s on 32 vCPUs (AMD EPYC).", "r²SCAN single point with independent-particle optics (60 atoms, 48 k-points, 24-point k-mesh for the optics, 551 bands, k·p interpolation between the k-points): 3.4 min on 16 vCPUs (AMD EPYC).", "r²SCAN single point with independent-particle optics (60 atoms, 48 k-points, 1 k-point for the optics, 69 empty bands): 2.8 min on 16 vCPUs (AMD EPYC).", "Together these used 2.1 vCPU-hours."]}}